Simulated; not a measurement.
{"formula": "Sr2FeReO6", "space_group": "C2/m", "property": "a calculation that gave no result", "of": {"calculation": "a sum over the Fermi surface"}, "method": {"name": "a sum over the Fermi surface, for the crystal as relaxed in r²SCAN+U (U = 2.5 eV on Fe)", "program": "dft"}, "notes": ["The remaining notes are on the crystal's structure and ground state.", "The magnetic orders were compared without spin–orbit coupling, which is strong on Re, and can change which is lowest.", "r²SCAN+U can choose the wrong magnetic order, or give one to a crystal that really has none.", "With a U, an order of the d orbitals can distort a crystal far more than it really does."], "caution": "The crystal's structure or ground state is in some doubt; see the notes after the results.", "structure": {"cell": {"a": 7.812, "b": 8.083, "c": 5.539, "beta": 134.62}, "sites": [["Sr", "4g", 0, 0.2487, 0], ["Fe", "2c", 0, 0, 0.5], ["Re", "2d", 0, 0.5, 0.5], ["O", "4h", 0, 0.2622, 0.5], ["O", "4i", 0.2148, 0, 0.4181], ["O", "4i", 0.3042, 0, 0.026]], "relaxed_in": "r²SCAN+U (U = 2.5 eV on Fe)", "starting_structure": "a calculated one from the Materials Project"}, "ground_state": {"method": "r²SCAN+U", "program": "dft", "energy_above_hull_meV_per_atom": 0, "magnetic_order": "ferrimagnetic"}, "notes_on_the_results": {"notes": ["The sums over the Fermi surface didn't settle. Its pockets are too small for the densest k-meshes that were used.", "The remaining notes are on the crystal's structure and ground state.", "The crystal's relaxation began in space group I4/m with 10 atoms in the primitive cell, and didn't keep that symmetry.", "The crystal comes out as a metal with its U, which suits insulators: a U favours moments, and an order of charges or orbitals that would open a gap can be missed."]}, "run_times": {"this_calculation": ["r²SCAN+U single point with band energies, 21 runs (10 atoms, 810 k-points, spin-polarised): from 28 s (bands at 168 k-points) to 1.7 min (bands at 845 k-points) on 16 vCPUs (AMD EPYC), summing to 16 min.", "BoltzTraP2, band interpolation and Boltzmann transport, 3 runs (10 atoms, 4 bands): from 3 s (168 irreducible k-points) to 7 s (1,234 irreducible k-points) on 4 vCPUs (Intel Xeon), summing to 13 s.", "BoltzTraP2, band interpolation and Boltzmann transport, 2 runs (10 atoms, 4 bands): 31 s (3,614 irreducible k-points) and 4.9 min (10,134 irreducible k-points) on 32 vCPUs (Intel Xeon).", "Together these used 7.0 vCPU-hours."]}}